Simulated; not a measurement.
{"formula": "Y4MgRu3", "space_group": "P4/mmm", "property": "Bader charges", "method": {"name": "r²SCAN, with Bader's analysis of the density", "program": "our DFT code", "known_error": "In our tests on over 100 crystals, our DFT code's and VASP's mean charges of an element differed by 0.01 e in the median, and by about 0.3 e at most, in perchlorates, where our DFT code's match a calculation with all the electrons."}, "notes": ["Sites are numbered by element in the order of the structure's list, and are given only where an element's atoms differ by 0.05 e or more.", "A Bader charge is not an oxidation state: in a salt it's usually smaller, and in an alloy it also counts how the atoms share the space.", "Our own script averages the atoms' charges, and gives any maximum of the density on a bond between two like atoms of a non-metal or metalloid to those atoms.", "Electrons between the atoms, as in an electride, count as an atom's unless the density has a maximum there."], "structure": {"cell": {"a": 4.866, "c": 7.096}, "sites": [["Y", "4i", 0, 0.5, 0.2672], ["Mg", "1a", 0, 0, 0], ["Ru", "1b", 0, 0, 0.5], ["Ru", "1c", 0.5, 0.5, 0], ["Ru", "1d", 0.5, 0.5, 0.5]], "relaxed_in": "r²SCAN", "starting_structure": "a calculated one from the Alexandria database"}, "values": {"mean_charges_e": {"Y": 1.42, "Mg": 0.87, "Ru": -2.18}, "charges_of_unlike_sites_e": {"Ru1": -2.29, "Ru2": -2.61, "Ru3": -1.64}, "mean_basin_volumes_Å3": {"Y": 15.9, "Mg": 11.5, "Ru": 30.9}}, "ground_state": {"method": "r²SCAN", "program": "our DFT code", "energy_above_hull_meV_per_atom": 43, "magnetic_order": "none"}, "run_times": {"this_property": ["Our DFT code, r²SCAN single point with Bader charges (8 atoms, 490 k-points): 18 s on 4 vCPUs (AMD EPYC)."]}}